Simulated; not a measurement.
{"step": "TiCpCl* → TiCl* + (Cp)*", "abbreviations": {"Cp": "cyclopentadienyl, C5H5"}, "face": "γ-TiAl(110)", "about": "Part of a network of reactions for the thermal atomic layer deposition of TiAl on itself. The slab was cut from the crystal at rev-vdW-DF2's lattice (a = 2.808, c = 4.064 Å), and is 8.4 Å thick, with its lowest 57% of atoms held and Al outermost. Its indices are those of the usual four-atom cell, whose a is √2 times that one. In rev-vdW-DF2 it had the lowest surface energy, by only 1 to 3%, of 8 endings of 5 low-index faces that aren't polar, each in its smallest cell, at chemical potentials midway between those of the film's equilibria with its two neighbouring solids. In rev-vdW-DF2's tests of this slab with Cl, CO and an adatom, a finer k-mesh than the energies' moved an energy of adsorption by up to 0.02 eV (1.3%), a wider cell (where the site was the same) by 0.02 eV (1.4%), and more held layers by 0.09 eV (6.0%), where the percentages are of those energies' mean size. The film is taken to be this form of the crystal, though it may grow in another, or be amorphous. The clean slab has no moment in rev-vdW-DF2, but r²SCAN+rVV10 has a magnetic state that is 5 meV an atom lower, which isn't used.", "method": "Plane-wave PAW DFT in our DFT code. rev-vdW-DF2 made the structures and vibrations, from starts that learned potentials proposed, and r²SCAN+rVV10, optB88-vdW and RPBE are single points on those structures. optB88-vdW is close kin to rev-vdW-DF2, so their agreement shows little, and RPBE has no dispersion, so it binds large fragments too weakly. A star marks what is adsorbed. Each fragment is alone in its cell on a clean face, where a film that grows is crowded and rough. Energies are electronic, with no zero-point energy unless they say so. The slab is Al48Ti36, with its lowest 48 atoms held, in a cell of 1.37 nm² by 25 Å, with a dipole correction. Its k-mesh is 2×2 shifted for structures and 3×3 for energies, which are extrapolated from a Gaussian smearing of 0.2 eV. Each energy had a search for lower electronic states. rev-vdW-DF2's also tested for a magnet, and the other methods have spin only where it found one. Wavenumbers are with the slab held still, so by the reduced mass the stretch of a bond to one of its atoms is too low, by up to about half where that atom is much the lighter. Reactants and products are each at their lowest found, and apart, from runs that aren't among those timed here. Atoms count as bonded within 1.22 times the sum of their covalent radii plus 0.1 Å, and hollows of different stacking aren't told apart.", "search": "The learned potential PET-MAD began 32 scans, and refined the lowest, which it also tried at 24 other places. Another learned potential climbed from 32 copies of the lowest tops. DFT tried 4 of the lowest paths, and a lower one may exist. Moves between sites and conformers are taken to be faster than the step. One calculator jumped between all these structures, which is the likely cause of any warning on its trajectory's energy.", "known_errors": ["Against 15 barriers of small molecules on Ru, Rh, Ir and NiAl, derived from measurements (three are those of functionals that match molecular beams, one of them RPBE), the mean absolute error was 0.41 eV (46% of the mean size) in rev-vdW-DF2, 0.50 (55%) in r²SCAN+rVV10, 0.35 (39%) in optB88-vdW and 0.16 (18%) in RPBE. On average rev-vdW-DF2 put the 7 from the gas 0.56 eV (77%) too low, the 5 splittings on the surface 0.29 eV (31%) too low and the 3 recombinations 0.28 eV (22%) too high. In rev-vdW-DF2, 29 differences between them of over 0.2 eV (0.87 on average) were 58% off, and 86% had the right sign. So rev-vdW-DF2 missed our pass mark (0.2 eV and 25%, with differences under 50% off and 85% right in sign). RPBE met it. Trends between faces are barely tested. No measured case had a halogen, a precursor or a large ligand, or was on Mo or a silicide.", "In all 26 whole reactions that were checked against tabulated enthalpies (of metal halides, carbonyls and RuO₄), all four methods put the way from the gaseous precursor to the film too far uphill, by a mean 1.6 to 1.9 eV a molecule (47% to 57% of the mean size). Their spread doesn't show this error, and how it's shared among the steps is unknown.", "A random 162 steps were searched again on PET-MAD alone, about three times as hard and from another seed. In rev-vdW-DF2 its top was over 0.1 eV lower (about 14% of a typical barrier) in 24, and that much higher in 11. Only 10 of the lower ones were converged saddles that lead to the products, and those were at most 0.5 eV lower.", "As a test of the program alone, VASP made r²SCAN+rVV10 single points on the same structures for 1099 steps of smaller fragments without spin. Its barriers differed from our DFT code's by a mean 0.004 eV (0.6% of their mean size), and by at most 0.03."], "outcome": "The top is a saddle that was converged on DFT's forces, with a negative curvature along its mode. DFT relaxations from its two sides gave the structures before and after it. Those could stop at 0.05 eV/Å, so either may be a shelf and no true minimum.", "top_above_the_reactants_eV": {"rev-vdW-DF2": 1.75, "r²SCAN+rVV10": 1.94, "optB88-vdW": 1.7, "RPBE": 1.64, "range": "0.30 eV, 17% of their mean size (0.24 eV without RPBE)"}, "reaction_energy_eV": {"rev-vdW-DF2": 1.46, "r²SCAN+rVV10": 1.66, "optB88-vdW": 1.4, "RPBE": 1.27, "range": "0.39 eV, 27% of their mean size (0.26 eV without RPBE)", "signs": "agree"}, "rates": {"about": "By transition-state theory, at kT/h over the highest in free energy of the top and the two sides, with no tunnelling, diffusion or count of equivalent paths. Where two fragments meet, a constant is per site, and is to be multiplied by both coverages. The adsorbate's atoms vibrate harmonically on a rigid slab, with imaginary modes and those under 50 cm⁻¹ raised to that, which understates the entropy of what is loosely bound.", "°C": [200, 300, 400], "forward": {"rev-vdW-DF2_zero_point_change_to_the_top_eV": -0.04, "rev-vdW-DF2_prefactor_over_the_top_at_300_°C_per_s": "2.5e+13", "log10_rate_constant_per_s": {"rev-vdW-DF2": [-4.9, -1.6, 0.6], "r²SCAN+rVV10": [-6.9, -3.3, -0.8], "optB88-vdW": [-4.4, -1.2, 1.0], "RPBE": [-3.7, -0.7, 1.4], "range": [3.2, 2.6, 2.2], "range_without_RPBE": [2.5, 2.1, 1.8]}}, "backward": {"rev-vdW-DF2_zero_point_change_to_the_top_eV": 0.0, "rev-vdW-DF2_prefactor_over_the_top_at_300_°C_per_s": "1.8e+12", "log10_rate_constant_per_s": {"rev-vdW-DF2": [9.1, 9.7, 10.1], "r²SCAN+rVV10": [9.2, 9.7, 10.1], "optB88-vdW": [9.0, 9.6, 10.0], "RPBE": [8.2, 8.9, 9.4], "range": [1.0, 0.8, 0.7], "range_without_RPBE": [0.2, 0.1, 0.1]}}}, "in_rev-vdW-DF2": {"apart": {"TiCpCl*": "Ti to 4 Al and 1 Ti; C to 1 Al; Cl to 1 Al", "TiCl*": "Ti to 4 Al and 1 Ti", "(Cp)*": "C to 1 Al (×2)"}, "along_the_path": {"before": {"eV_against_the_top_on_the_structures_mesh": -0.71, "parting_Ti1–C2_Å": 2.4, "bonded": "Ti to 4 Al and 1 Ti; Cl to 1 Al"}, "top": {"eV_against_the_top_on_the_structures_mesh": 0.0, "parting_Ti1–C2_Å": 3.93, "bonded": "Ti to 2 Al and 2 Ti; C to 1 Al (×3)"}, "after": {"eV_against_the_top_on_the_structures_mesh": -0.39, "parting_Ti1–C2_Å": 5.05, "bonded": "Ti to 4 Al and 1 Ti; C to 1 Al (×3)"}}, "at_the_top": {"bonds_to_the_slab_Å": {"Ti1–Al(s)": [2.6, 2.62], "Ti1–Ti(s)": [2.76, 2.9], "C2–Al(s)": [2.33], "C6–Al(s)": [2.38], "C8–Al(s)": [2.42]}, "own_bonds_Å": {"C2–C4": 1.43, "C4–C6": 1.41, "C6–C8": 1.44, "C2–C10": 1.43, "C8–C10": 1.41, "Ti1–Cl12": 2.25}, "bader_charge_e": -0.49, "bader_charges_e": {"Ti1": 0.88, "C2": -0.35, "C4": -0.07, "C6": -0.26, "C8": -0.22, "C10": -0.06, "Cl12": -0.65}, "work_function_eV": {"clean": 4.29, "with_it": 4.63}, "d_band_centre_of_the_bonded_atoms_when_clean_eV": 1.13, "moment_of_the_cell_μB": 1.07, "largest_move_of_a_slab_atom_Å": 0.26, "wavenumbers_cm-1": "20 25 41 44 80 98 113 141 182 207 215 405 562 573 721 748 761 818 821 845 850 989 1003 1045 1051 1108 1238 1338 1343 1404 1416 3102 3110 3121 3141 3145", "structure_Å": "Ti1 0.00 0.00 1.21; C2 -2.20 -2.98 2.51; H3 -2.25 -1.93 2.78; C4 -1.01 -3.78 2.52; H5 0.00 -3.39 2.57; C6 -1.38 -5.14 2.46; H7 -0.71 -5.98 2.56; C8 -2.82 -5.20 2.46; H9 -3.42 -6.10 2.51; C10 -3.31 -3.88 2.49; H11 -4.36 -3.59 2.50; Cl12 0.10 -0.24 3.45; Ti(s) -0.07 -1.20 -1.28; Ti(s) -0.01 1.52 -1.26; Al(s) 2.27 0.17 -0.04; Al(s) -2.29 0.20 -0.04; Al(s) -2.07 -2.57 0.22; Al(s) -2.02 -5.46 0.19"}}, "doubts": ["Some of these results are doubtful; see the notes after them."], "notes_on_the_results": {"doubts": ["TiCpCl* has a moment, but r²SCAN+rVV10 would make the whole slab a magnet. So that method ran without spin, and its energy includes rev-vdW-DF2's change with spin, of -0.00 eV.", "TiCpCl* has a moment in RPBE that differs from rev-vdW-DF2's by over 2 μB, so that energy may include the slab's own magnetism.", "TiCl* has a moment, but r²SCAN+rVV10 would make the whole slab a magnet. So that method ran without spin, and its energy includes rev-vdW-DF2's change with spin, of -0.03 eV.", "On a rigid slab the saddle has no imaginary mode, so its lowest one is left out of the rates.", "The top has a moment, but r²SCAN+rVV10 would make the whole slab a magnet. So that method ran without spin, and its energy includes rev-vdW-DF2's change with spin, of -0.06 eV.", "The top has a moment in RPBE that differs from rev-vdW-DF2's by over 2 μB, so that energy may include the slab's own magnetism."]}, "run_times": ["a search for a fragment's poses with the learned potential PET-MAD (96 atoms): 1,018 s on 16 vCPUs (AMD EPYC).", "a search for a step's saddles with the learned potential PET-MAD (96 atoms): 1,846 s on 16 vCPUs (AMD EPYC).", "rev-vdW-DF2 search for a saddle and its ends in our DFT code, with the learned potential PET-MAD choosing the steps, 2 runs (96 atoms): 2,517 to 4,759 s each on 16 vCPUs (AMD EPYC).", "rev-vdW-DF2 relaxation of a slab in our DFT code (84 atoms): 24 s on 16 vCPUs (AMD EPYC).", "rev-vdW-DF2 single point on a slab in our DFT code, with a search for lower electronic states, 4 runs (84 to 96 atoms): 22 to 260 s each on 16 vCPUs (AMD EPYC, Intel Xeon).", "r²SCAN+rVV10 single point on a slab in our DFT code, with a search for lower electronic states, 2 runs (84 to 96 atoms): 85 to 246 s each on 16 vCPUs (AMD EPYC, Intel Xeon).", "optB88-vdW single point on a slab in our DFT code, with a search for lower electronic states, 2 runs (84 to 96 atoms): 35 to 220 s each on 16 vCPUs (AMD EPYC).", "RPBE single point on a slab in our DFT code, with a search for lower electronic states, 2 runs (84 to 96 atoms): 26 to 1,297 s each on 16 vCPUs (AMD EPYC, Intel Xeon).", "searches for saddles and their ends with a learned potential, and not DFT (96 atoms): 27 s on one shared H100.", "rev-vdW-DF2 force constants of an adsorbate by finite differences in our DFT code, 2 runs (96 atoms): 845 to 992 s each on 16 vCPUs (AMD EPYC, Intel Xeon)."]}